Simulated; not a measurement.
{"formula": "Rb2K3NaBr6", "space_group": "C2/m", "property": "Bader charges", "method": {"name": "r²SCAN+rVV10, with Bader's analysis of the density", "program": "our DFT code", "known_error": "In our tests on over 100 crystals, our DFT code's and VASP's mean charges of an element differed by 0.01 e in the median, and by about 0.3 e at most, in perchlorates, where our DFT code's match a calculation with all the electrons."}, "notes": ["A Bader charge is not an oxidation state: in a salt it's usually smaller, and in an alloy it also counts how the atoms share the space.", "Our own script averages the atoms' charges, and gives any maximum of the density on a bond between two like atoms of a non-metal or metalloid to those atoms.", "The remaining notes are on the crystal's structure and ground state.", "The gap of a halide in r²SCAN+rVV10 is typically 25 to 35% too narrow, by our tests."], "structure": {"cell": {"a": 8.054, "b": 13.931, "c": 7.993, "beta": 109.68}, "sites": [["Rb", "4g", 0, 0.1657, 0], ["K", "2c", 0, 0, 0.5], ["K", "4h", 0, 0.3291, 0.5], ["Na", "2b", 0, 0.5, 0], ["Br", "4i", 0.2748, 0, 0.248], ["Br", "8j", 0.2388, 0.3441, 0.2495]], "relaxed_in": "r²SCAN+rVV10", "starting_structure": "a calculated one from the Alexandria database"}, "values": {"mean_charges_e": {"Rb": 0.83, "K": 0.84, "Na": 0.89, "Br": -0.84}, "mean_basin_volumes_Å3": {"Rb": 28.4, "K": 22.2, "Na": 10.9, "Br": 47.8}}, "ground_state": {"method": "r²SCAN+rVV10", "program": "our DFT code", "energy_above_hull_meV_per_atom": 21, "magnetic_order": "none"}, "run_times": {"this_property": ["Our DFT code, r²SCAN+rVV10 single point with Bader charges (12 atoms, 96 k-points): 6 s on 16 vCPUs (AMD EPYC)."]}}